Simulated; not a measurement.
{"material": "Ga(010) on WSi₂(101) (molybdenum disilicide structure)", "family": "metal films on silicides and a germanide", "design": {"metal": "Ga(010)", "substrate": "WSi2(101)"}, "interface": "Ga(010) on WSi₂(101) (molybdenum disilicide structure)", "metal_structure": "α-gallium", "model": "A clean film on a clean face, at 0 K. It is strained to a common cell with at least six of its atoms to a layer, and never to a smaller one or a multiple of that, even where the two lattices match, so it usually meets the face at many different sites. The work of adhesion is the work to part them, or twice the metal's surface energy if that is less. The contact angle follows from it by the Young–Dupré equation.", "method": "r²SCAN+rVV10 with PAW at 450 eV, in the DFT code. The learned potential PET-MAD searched for the face's reconstruction and the film's placing, and DFT relaxed the lowest that it found, with the ceramic's lower half held and the film's outer layers rigid. There is no dipole correction. Each material's crystal and surface energy, and an insulator's band edges, were calculated once beforehand, and aren't among this design's timed runs.", "check_against_measurements": {"summary": "No measurement of wetting was found for these crystals, so the values are unchecked. On insulating oxides and halides, the same method's changes were 0.73 J/m² off, against 0.84 for predicting none.", "properties": {}}, "caution": "Some of these results are doubtful; see the notes after them.", "work_of_adhesion_J_per_m2": 2.31, "work_to_part_J_per_m2": 2.31, "work_to_part_before_sides_relax_J_per_m2": 2.69, "work_to_part_by_PET_MAD_J_per_m2": 2.05, "given_back_as_sides_relax_J_per_m2": {"film": 0.33, "ceramic": 0.05}, "contact_angle_degrees": 42, "metal_surface_energy_J_per_m2": 1.32, "ceramic_surface_energy_mean_of_both_faces_J_per_m2": 2.57, "first_layer_above_highest_ceramic_atom_angstrom": 1.75, "first_layer_to_nearest_ceramic_atom": {"Ga–Si": {"least_angstrom": 2.42, "mean_angstrom": 2.54, "film_atoms": 8, "film_atoms_near_the_least": 8, "near_means_within_angstrom": 0.35}, "Ga–W": {"least_angstrom": 2.61, "mean_angstrom": 2.89, "film_atoms": 8, "film_atoms_near_the_least": 4, "near_means_within_angstrom": 0.35}}, "in_the_top_angstrom_of_a_cell_of_the_bare_face": "1 Si and 1 W", "area_angstrom2": 81.1, "film_principal_strains": [0.0679, -0.0527], "angle_as_laid_between_film_shortest_in_plane_bond_and_face_shortest_repeat_degrees": 11.7, "k_mesh": [4, 2, 1], "crystals": ["WSi₂ is indexed in I4/mmm, with a = 3.205 Å, c = 7.796 Å, as DFT relaxed it. It started from the Crystallography Open Database's entry 1532195, which PET-MAD relaxed first.", "Ga is indexed in Cmce, with a = 4.461 Å, b = 7.564 Å, c = 4.491 Å, as DFT relaxed it."], "structure_relaxed_by_PET_MAD": {"cell_angstrom": [[-2.279, -5.992, 0.0], [12.387, -2.996, 0.0], [0.0, 0.0, 29.722]], "elements": ["Si", "Si", "Si", "Si", "Si", "Si", "W", "W", "W", "W", "W", "W", "Si", "Si", "Si", "Si", "Si", "Si", "Si", "Si", "Si", "Si", "Si", "Si", "W", "W", "W", "W", "W", "W", "Si", "Si", "Si", "Si", "Si", "Si", "Si", "Si", "Si", "Si", "Si", "Si", "W", "W", "W", "W", "W", "W", "Si", "Si", "Si", "Si", "Si", "Si", "Ga", "Ga", "Ga", "Ga", "Ga", "Ga", "Ga", "Ga", "Ga", "Ga", "Ga", "Ga", "Ga", "Ga", "Ga", "Ga", "Ga", "Ga", "Ga", "Ga", "Ga", "Ga", "Ga", "Ga", "Ga", "Ga", "Ga", "Ga", "Ga", "Ga", "Ga", "Ga", "Ga", "Ga", "Ga", "Ga", "Ga", "Ga", "Ga", "Ga", "Ga", "Ga", "Ga", "Ga", "Ga", "Ga", "Ga", "Ga"], "positions_angstrom": [[3.474, -4.75, 5.5], [-1.035, -4.75, 5.5], [4.613, -1.754, 5.5], [0.104, -1.754, 5.5], [7.982, -4.75, 5.5], [6.843, -7.746, 5.5], [5.693, -3.881, 6.45], [1.184, -3.881, 6.45], [4.554, -6.877, 6.45], [2.324, -0.885, 6.45], [10.202, -3.881, 6.45], [9.063, -6.877, 6.45], [3.407, -3.011, 7.328], [-1.102, -3.011, 7.328], [2.268, -6.007, 7.328], [0.038, -0.015, 7.328], [7.916, -3.011, 7.328], [6.776, -6.007, 7.328], [4.526, -5.151, 8.339], [0.017, -5.151, 8.339], [5.665, -2.155, 8.339], [1.156, -2.155, 8.339], [9.035, -5.151, 8.339], [7.895, -8.147, 8.339], [6.788, -4.296, 9.342], [2.279, -4.296, 9.342], [5.648, -7.292, 9.342], [3.418, -1.3, 9.342], [11.296, -4.296, 9.342], [10.157, -7.292, 9.342], [4.536, -3.44, 10.317], [0.025, -3.43, 10.334], [3.401, -6.434, 10.317], [1.156, -0.453, 10.335], [9.028, -3.434, 10.361], [7.894, -6.433, 10.358], [5.675, -5.585, 11.349], [1.149, -5.586, 11.279], [6.806, -2.583, 11.347], [2.289, -2.584, 11.319], [10.188, -5.563, 11.306], [9.03, -8.611, 11.304], [3.39, -4.716, 12.235], [-1.102, -4.732, 12.26], [4.53, -1.715, 12.232], [0.049, -1.743, 12.295], [7.931, -4.717, 12.313], [6.789, -7.734, 12.307], [5.538, -3.814, 13.167], [1.082, -3.887, 13.156], [4.415, -6.808, 13.184], [2.23, -0.818, 13.164], [10.175, -3.873, 13.213], [9.02, -6.871, 13.084], [0.686, -10.613, 14.816], [5.273, -7.414, 15.396], [6.688, -11.303, 15.022], [10.896, -7.638, 14.854], [1.805, -7.406, 14.782], [4.526, -9.929, 15.229], [7.849, -7.927, 15.025], [10.805, -11.055, 14.994], [3.02, -8.331, 16.718], [7.085, -6.067, 16.748], [9.688, -9.255, 16.519], [13.429, -7.253, 16.548], [2.412, -10.974, 16.6], [7.037, -9.517, 16.843], [8.719, -11.78, 16.684], [0.114, -6.666, 16.583], [4.117, -5.126, 19.015], [6.075, -8.871, 19.015], [10.311, -6.624, 19.015], [12.268, -10.369, 19.015], [-0.538, -9.987, 19.015], [3.698, -7.74, 19.015], [5.656, -11.485, 19.015], [9.892, -9.238, 19.015], [3.957, -9.995, 20.44], [8.193, -7.748, 20.44], [10.15, -11.493, 20.44], [1.999, -6.25, 20.44], [1.58, -8.864, 20.44], [5.816, -6.616, 20.44], [7.774, -10.362, 20.44], [12.01, -8.114, 20.44], [0.86, -9.246, 22.797], [5.096, -6.998, 22.797], [7.054, -10.744, 22.797], [11.29, -8.496, 22.797], [2.72, -5.867, 22.797], [4.677, -9.612, 22.797], [8.913, -7.365, 22.797], [10.871, -11.11, 22.797], [2.978, -8.122, 24.222], [7.214, -5.875, 24.222], [9.172, -9.62, 24.222], [13.408, -7.373, 24.222], [2.559, -10.736, 24.222], [6.795, -8.489, 24.222], [8.752, -12.234, 24.222], [0.601, -6.991, 24.222]]}, "structure_relaxed_by_DFT": {"cell_angstrom": [[-2.279, -5.992, 0.0], [12.387, -2.996, 0.0], [0.0, 0.0, 29.722]], "elements": ["Si", "Si", "Si", "Si", "Si", "Si", "W", "W", "W", "W", "W", "W", "Si", "Si", "Si", "Si", "Si", "Si", "Si", "Si", "Si", "Si", "Si", "Si", "W", "W", "W", "W", "W", "W", "Si", "Si", "Si", "Si", "Si", "Si", "Si", "Si", "Si", "Si", "Si", "Si", "W", "W", "W", "W", "W", "W", "Si", "Si", "Si", "Si", "Si", "Si", "Ga", "Ga", "Ga", "Ga", "Ga", "Ga", "Ga", "Ga", "Ga", "Ga", "Ga", "Ga", "Ga", "Ga", "Ga", "Ga", "Ga", "Ga", "Ga", "Ga", "Ga", "Ga", "Ga", "Ga", "Ga", "Ga", "Ga", "Ga", "Ga", "Ga", "Ga", "Ga", "Ga", "Ga", "Ga", "Ga", "Ga", "Ga", "Ga", "Ga", "Ga", "Ga", "Ga", "Ga", "Ga", "Ga", "Ga", "Ga"], "positions_angstrom": [[3.474, -4.75, 5.5], [-1.035, -4.75, 5.5], [4.613, -1.754, 5.5], [0.104, -1.754, 5.5], [7.982, -4.75, 5.5], [6.843, -7.746, 5.5], [5.693, -3.881, 6.45], [1.184, -3.881, 6.45], [4.554, -6.877, 6.45], [2.324, -0.885, 6.45], [10.202, -3.881, 6.45], [9.063, -6.877, 6.45], [3.407, -3.011, 7.328], [-1.102, -3.011, 7.328], [2.268, -6.007, 7.328], [0.038, -0.015, 7.328], [7.916, -3.011, 7.328], [6.776, -6.007, 7.328], [4.526, -5.151, 8.339], [0.017, -5.151, 8.339], [5.665, -2.155, 8.339], [1.156, -2.155, 8.339], [9.035, -5.151, 8.339], [7.895, -8.147, 8.339], [6.788, -4.296, 9.342], [2.279, -4.296, 9.342], [5.648, -7.292, 9.342], [3.418, -1.3, 9.342], [11.296, -4.296, 9.342], [10.157, -7.292, 9.342], [4.534, -3.438, 10.322], [0.026, -3.43, 10.335], [3.399, -6.435, 10.32], [1.156, -0.456, 10.334], [9.03, -3.437, 10.354], [7.894, -6.435, 10.35], [5.654, -5.583, 11.359], [1.136, -5.582, 11.283], [6.784, -2.578, 11.347], [2.274, -2.58, 11.325], [10.169, -5.559, 11.312], [9.014, -8.608, 11.311], [3.358, -4.712, 12.22], [-1.124, -4.725, 12.252], [4.499, -1.698, 12.233], [0.025, -1.737, 12.277], [7.894, -4.704, 12.287], [6.751, -7.726, 12.286], [5.504, -3.805, 13.162], [1.07, -3.889, 13.16], [4.393, -6.8, 13.183], [2.212, -0.814, 13.153], [10.151, -3.866, 13.24], [8.98, -6.857, 13.074], [0.685, -10.754, 14.798], [5.374, -7.451, 15.298], [6.753, -11.349, 15.046], [10.883, -7.581, 14.835], [1.74, -7.459, 14.819], [4.608, -9.983, 15.139], [7.91, -7.952, 15.042], [10.792, -11.048, 14.962], [3.202, -8.346, 16.654], [7.114, -6.081, 16.744], [9.742, -9.221, 16.516], [13.499, -7.23, 16.522], [2.466, -10.992, 16.573], [7.148, -9.575, 16.889], [8.767, -11.81, 16.701], [0.093, -6.643, 16.567], [4.133, -5.103, 19.006], [6.091, -8.848, 19.006], [10.327, -6.602, 19.006], [12.284, -10.347, 19.006], [-0.522, -9.964, 19.006], [3.714, -7.718, 19.006], [5.672, -11.463, 19.006], [9.908, -9.216, 19.006], [3.973, -9.972, 20.431], [8.209, -7.725, 20.431], [10.166, -11.47, 20.431], [2.015, -6.227, 20.431], [1.596, -8.841, 20.431], [5.832, -6.594, 20.431], [7.79, -10.339, 20.431], [12.026, -8.092, 20.431], [0.876, -9.223, 22.788], [5.112, -6.976, 22.788], [7.07, -10.721, 22.788], [11.306, -8.474, 22.788], [2.736, -5.845, 22.788], [4.693, -9.59, 22.788], [8.929, -7.343, 22.788], [10.887, -11.088, 22.788], [2.994, -8.1, 24.213], [7.23, -5.852, 24.213], [9.188, -9.598, 24.213], [13.424, -7.35, 24.213], [2.575, -10.714, 24.213], [6.811, -8.466, 24.213], [8.769, -12.212, 24.213], [0.618, -6.968, 24.213]]}, "notes_on_the_results": {"warnings": ["The first layer's atoms have moved sideways against one another by 0.9 Å in rms, so that layer has turned or rearranged under the rest of the film, and the results are for that structure. In PET-MAD this placing takes 2.05 J/m² to part, against a median of 2.04 for all 16.", "Relaxed from where they part, the two sides would give 2.36 J/m². The work to part is less, since a side lies lower when it's relaxed as it was first made.", "Ga(010) is a costly face of α-Ga (1.32 J/m², against 0.75 for (100) by the same method), so it overstates how strongly gallium can hold."]}, "run_times": ["search of a film's placings with PET-MAD (102 atoms): 116 s on 16 vCPUs (AMD EPYC).", "r²SCAN+rVV10 relaxation of a slab, 6 runs (48 to 102 atoms): 23 to 540 s each on 16 vCPUs (AMD EPYC)."]}